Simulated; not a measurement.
{"formula": "Sc3Ti", "space_group": "Pmm2", "property": "Bader charges", "method": {"name": "r²SCAN, with Bader's analysis of the density", "program": "our DFT code", "known_error": "In our tests on over 100 crystals, our DFT code's and VASP's mean charges of an element differed by 0.01 e in the median, and by about 0.3 e at most, in perchlorates, where our DFT code's match a calculation with all the electrons."}, "notes": ["A Bader charge is not an oxidation state: in a salt it's usually smaller, and in an alloy it also counts how the atoms share the space.", "Our own script averages the atoms' charges, and gives any maximum of the density on a bond between two like atoms of a non-metal or metalloid to those atoms.", "Electrons between the atoms, as in an electride, count as an atom's unless the density has a maximum there.", "The remaining notes are on the crystal's structure and ground state.", "r²SCAN can give a metal moments that are too large, or that the real one lacks, and can choose the wrong order."], "caution": "Some of these results are doubtful; see the notes after them.", "values": {"mean_charges_e": {"Sc": null, "Ti": -1.76}, "mean_basin_volumes_Å3": {"Sc": 17.9, "Ti": 35.5}, "electrons_outside_the_atoms_per_formula_unit": null}, "structure": {"cell": {"a": 3.26, "b": 5.106, "c": 5.542}, "sites": [["Sc", "1a", 0, 0, 0], ["Sc", "1b", 0, 0.5, 0.3305], ["Sc", "1c", 0.5, 0, 0.5096], ["Ti", "1d", 0.5, 0.5, 0.8367]], "relaxed_in": "r²SCAN", "starting_structure": "a calculated one from the Alexandria database"}, "ground_state": {"method": "r²SCAN", "program": "our DFT code", "energy_above_hull_meV_per_atom": 83, "magnetic_order": "antiferromagnetic"}, "notes_on_the_results": {"notes": ["The density has maxima away from the nuclei, whose 0.42 electrons per formula unit belong to no atom.", "Some are so faint that a small change of the density could remove them. Sc has +0.73 e with them and about +0.59 without, so its charge is not settled.", "The basins leave out 3% of the cell, where the density is under 0.001 electrons per bohr³ or belongs to no atom.", "The remaining notes are on the crystal's structure and ground state.", "In its magnetic order, a distortion shifts atoms by up to 0.03 Å, which is averaged out in the structure that is given."]}, "run_times": {"this_property": ["Our DFT code, r²SCAN single point with Bader charges (16 atoms, 576 k-points, spin-polarised): 4.0 min on 16 vCPUs (Intel Xeon)."]}}